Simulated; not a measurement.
{"formula": "RbInTe2", "space_group": "I4/mcm", "property": "electric field gradients and quadrupole couplings", "method": {"name": "r²SCAN+rVV10", "program": "dft", "known_error": "In our tests on 74 crystals, 83 quadrupole couplings of various elements lay typically 10% from the measured ones, and within 25% four times in five, though small ones can be far off."}, "notes": ["The gradients are for atoms at rest. Vzz is the tensor's principal value of largest size. A coupling is the size of eQVzz/h, for the isotope's tabulated quadrupole moment Q (Stone, IAEA, INDC(NDS)-0833, 2021).", "Spin–orbit coupling is left out, which can move the gradients at and beside In and Te. In our tests it moved some heavy elements' by next to nothing, and Bi's in Bi₂Se₃ by over half.", "The remaining notes are on the crystal's structure and ground state.", "The gap in r²SCAN+rVV10 is typically 20 to 30% too narrow, by our tests.", "With spin–orbit coupling a gap in r²SCAN+rVV10 is usually too narrow, so it needn't be nearer the real one than the gap without."], "structure": {"cell": {"a": 8.817, "c": 7.39}, "sites": [["Rb", "4a", 0, 0, 0.25], ["In", "4b", 0, 0.5, 0.25], ["Te", "8h", 0.1717, 0.6717, 0]], "relaxed_in": "r²SCAN+rVV10", "starting_structure": "a calculated one from the Materials Project"}, "values": {"sites": {"Rb": {"Vzz_1e21_V_per_m2": 3.97, "asymmetry": 0.0, "isotope": "87Rb", "quadrupole_coupling_size_MHz": 12.8, "highest_NQR_line_MHz": 6.41}, "In": {"Vzz_1e21_V_per_m2": -2.77, "asymmetry": 0.0, "Vzz_axis": "along c", "isotope": "115In", "quadrupole_coupling_size_MHz": 51.7, "highest_NQR_line_MHz": 8.62}, "Te": {"Vzz_1e21_V_per_m2": -38.0, "asymmetry": 0.42}}}, "ground_state": {"method": "r²SCAN+rVV10", "program": "dft", "energy_above_hull_meV_per_atom": 0, "magnetic_order": "none"}, "notes_on_the_results": {"notes": ["By Löwdin's projections, In's p orbital along the axis of Vzz holds 0.56 electrons, and the two across it 0.59 each on average. These counts move charge from anions to cations, so they compare only between sites with like neighbours, and to about 0.03 electron. In our tests an imbalance of under 0.2 electron followed the gradient poorly."]}, "run_times": {"this_property": ["r²SCAN+rVV10 single point with electric field gradients (8 atoms, 5×5×5 k-mesh): 18 s on 4 vCPUs (AMD EPYC).", "r²SCAN+rVV10 single point (8 atoms, 5×5×5 k-mesh): 14 s on 4 vCPUs (AMD EPYC).", "Together these used 2.1 vCPU-minutes."]}}